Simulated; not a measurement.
{"formula": "Na2US3", "space_group": "C2/m", "property": "magnetic ground state among collinear orders", "method": {"name": "r²SCAN", "program": "dft", "known_error": "On compounds of Ce, Yb and the actinides in our tests, it told rightly whether a magnet has a net moment or is an antiferromagnet in 29 of 41, and gave moments to 30 of 43 that have no magnetic order."}, "notes": ["The moments are spins alone, and a site's is that within a sphere whose radius is about 0.4 of its atom's shortest bond.", "A label such as S1 counts that element's sites, in the structure's order.", "The values with spin–orbit coupling rest on a further run, with no atom moved and the spins started along c. All the others leave it out.", "The polarisation is averaged over about 0.1 eV.", "A partly filled 5f shell has several states in r²SCAN, and a calculation can end in one that is up to 0.1 eV per atom above the lowest, with another gap and another ranking of the magnetic orders.", "The moments on uranium are the spins alone, without the orbital moment, which opposes the spin and is usually as large or larger. The real moments on uranium, and their order, may be quite different, or they may vanish.", "The ground state's two gaps alone don't show whether spin–orbit coupling has inverted the bands.", "r²SCAN can give a metal moments that are too large, or that the real one lacks, and can choose the wrong order."], "caution": "Some of these results are doubtful; see the notes after them.", "values": {"magnetic_order": "ferromagnetic", "kind_of_order_is_decided_in_this_method": false, "net_moment_μB_per_formula_unit": 2.0, "magnetisation_T": 0.17, "site_moments_μB": {"U": 1.94, "S1": -0.06, "S2": -0.07}, "spin_polarisation_at_fermi_level_percent": 100, "whole_band_gap_of_the_insulating_spin_eV": 3.33, "with_spin_orbit": {"sizes_of_spin_moments_μB": {"U": 1.79}, "net_spin_moment_μB_per_formula_unit": 1.88}, "without_it_on_the_same_k_points": {"sizes_of_spin_moments_μB": {"U": 1.94}, "net_spin_moment_μB_per_formula_unit": 2.0}, "list_of_orders": [{"order": "parallel spins", "energy_meV_per_magnetic_atom": 0}, {"order": "spins opposed in none of the U–U pairs at 4.03 Å, none at 4.05 Å and 2/5 at 6.98 Å", "energy_meV_per_magnetic_atom": 0.4}, {"order": "spins opposed in none of the U–U pairs at 4.03 Å, all at 4.05 Å and 2/5 at 6.98 Å", "energy_meV_per_magnetic_atom": 27}, {"order": "spins opposed in none of the U–U pairs at 4.03 Å, all at 4.05 Å and 4/5 at 6.98 Å", "energy_meV_per_magnetic_atom": 27}, {"order": "spins opposed in all of the U–U pairs at 4.03 Å, all at 4.05 Å and 1/5 at 6.98 Å", "energy_meV_per_magnetic_atom": 107}]}, "structure": {"cell": {"a": 6.991, "b": 12.101, "c": 6.979, "beta": 109.66}, "sites": [["Na", "2a", 0, 0, 0], ["Na", "2d", 0, 0.5, 0.5], ["Na", "4g", 0, 0.3401, 0], ["U", "4h", 0, 0.1673, 0.5], ["S", "4i", 0.2219, 0, 0.7308], ["S", "8j", 0.2449, 0.1779, 0.2708]], "relaxed_in": "r²SCAN", "starting_structure": "a calculated one from the Materials Project"}, "ground_state": {"method": "r²SCAN", "program": "dft", "energy_above_hull_meV_per_atom": 0}, "notes_on_the_results": {"notes": ["By their coarse meshes of k-points, the list's energies can be several meV off.", "The magnetic order is undecided, since the lowest states are too close to rank with confidence. One of them has opposed spins and no net moment, and the values are for another.", "This is the lowest state found from 14 collinear starts. The list's distances and energies, per U, are from rougher runs with fewer k-points, on the structure relaxed from parallel spins. With the full k-points, and relaxed only where that promised a gain, the best other state lies 0.4 meV per U higher. The list leaves out further states, from +28 up.", "It is a half-metal, with its gap in the minority spin. r²SCAN puts the filled 5f levels of uranium too high and the empty ones too low, which can close a gap, and then makes its magnetic order and spin polarisation unreliable.", "The ground state's bands, in r²SCAN, touch or overlap only slightly, and that functional can close a real gap."]}}